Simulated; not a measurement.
{"material": "bilayer CaHI", "family": "bilayers of layered halides, oxides and other crystals", "design": {"layer": "CaHI"}, "joint": "bilayer CaHI", "method": "Two layers in vacuum, at 0 K, with their atoms and lattice relaxed in r²SCAN+rVV10 (PAW, 500 eV, and 700 eV for the lattice). They are also pressed up to 1.2 Å closer and relaxed again, and the lower minimum is kept. Stiffnesses are those between the layers' centres of mass, with each plane of atoms free to move as a whole, and that for shear is the mean of two directions. The parted layers keep the joint's lattice. Where a crystal has two unlike gaps that alternate, only one is calculated. Band gaps are found on a k-mesh, where any spin–orbit shift is r²SCAN's, and any shift to HSE06 is interpolated from a mesh that may be coarser. Energies and forces have no spin–orbit coupling or dipole correction. No other stacking, magnetic order or charge-density wave is sought.", "check_against_measurements": {"summary": "The gap was compared with those of 43 bulk crystals (Crystallography Open Database), 36 of them with halogens outermost. On the 40 that gave a value it was 0.02 Å too wide on average, and 0.11 Å off in a change between two of them, against 1.0 Å for predicting none. Only three had gaps under 2 Å, which came out about 0.16 Å too narrow, and without them the error is 0.09 Å against 0.46. All but one had at most 8 atoms in a layer's cell, as only half of the list does. The comparison leaves out hydroxides, which are unchecked, and five layers with pnictogens outermost that had been compared earlier, one of which was 1.1 Å wider than its bulk crystal. The stiffnesses were compared with 13 crystals' each, nearly all from a bulk crystal's elastic constants or vibrations, which needn't be a bilayer's. A change in the shear stiffness was off by a factor of 2.3, against 2.7 for predicting none, and one in the normal stiffness by a factor of 2.6, which is no better than predicting none. Without that same pnictogen the factors are 1.5 and 1.9. The work of separation is unchecked.", "properties": {"gap between the layers": {"bar": "met", "least_change_taken_as_resolved": "0.35 Å"}}, "failed": {"normal stiffness": "an error in a change of 0.96 in the logarithm, against a bar of 0.25 and 0.88 for predicting no change"}}, "start": "The layers began as they lie in a library's structure of the crystal, in space group 129, which a learned potential had relaxed. Their gap began at 3.73 Å. Once relaxed, they were pressed 1.2 Å closer and relaxed again, which led to the same energy, within 0.002 J/m².", "spins": "The calculation has no spin polarisation.", "k_mesh": [14, 14], "values": {"normal_stiffness_GPa_per_nm": 31.0, "breathing_mode_per_cm": 22.1, "breathing_mode_share_of_rigid_motion": 0.97, "shear_stiffness_GPa_per_nm": 15.8, "shear_modes_per_cm": [15.9, 15.9], "gap_between_outermost_nuclei_angstrom": 3.218, "nearest_atoms": "I–I", "nearest_distance_angstrom": 4.28, "work_of_separation_J_per_m2": 0.237, "rigid_pull_angstrom_and_J_per_m2": [[-0.362, 0.0333], [-0.182, 0.0073], [-0.002, 0.0], [0.178, 0.0052], [0.358, 0.018], [0.538, 0.0351], [0.718, 0.0539], [0.898, 0.0729], [1.078, 0.0909]], "one_layer_as_it_lies_in_the_joint": {"method": "HSE06 plus r²SCAN's spin–orbit shift", "band_gap_eV": 4.76}, "bilayer": {"method": "HSE06 plus r²SCAN's spin–orbit shift", "band_gap_eV": 4.4}}, "structure_before_relaxing": {"lattice_angstrom": [[4.0233, 0.0, 0.0], [0.0, 4.0233, 0.0], [0.0, 0.0, 29.16]], "symbols": ["Ca", "H", "H", "I", "Ca", "I", "Ca", "H", "H", "I", "Ca", "I"], "positions_angstrom": [[0.0, 2.012, 11.125], [2.012, 2.012, 9.908], [0.0, 0.0, 9.908], [2.012, 0.0, 12.713], [2.012, 0.0, 8.692], [0.0, 2.012, 7.104], [0.0, 2.012, 20.468], [2.012, 2.012, 19.252], [0.0, 0.0, 19.252], [2.012, 0.0, 22.056], [2.012, 0.0, 18.035], [0.0, 2.012, 16.447]], "layer": [0, 0, 0, 0, 0, 0, 1, 1, 1, 1, 1, 1]}, "structure": {"lattice_angstrom": [[3.9964, 0.0, 0.0], [0.0, 3.9964, 0.0], [0.0, 0.0, 29.16]], "symbols": ["Ca", "H", "H", "I", "Ca", "I", "Ca", "H", "H", "I", "Ca", "I"], "positions_angstrom": [[0.0, 1.998, 11.397], [1.998, 1.998, 10.181], [0.0, 0.0, 10.181], [1.998, 0.0, 12.972], [1.998, 0.0, 8.965], [0.0, 1.998, 7.378], [0.0, 1.998, 20.197], [1.998, 1.998, 18.981], [0.0, 0.0, 18.981], [1.998, 0.0, 21.784], [1.998, 0.0, 17.765], [0.0, 1.998, 16.19]], "layer": [0, 0, 0, 0, 0, 0, 1, 1, 1, 1, 1, 1]}, "run_times": ["r²SCAN+rVV10 relaxation of the lattice in the DFT code, 2 runs (12 atoms): 81 to 144 s each on 16 vCPUs (AMD EPYC, Intel Xeon).", "r²SCAN+rVV10 relaxation (12 atoms): 17 s on 16 vCPUs (Intel Xeon).", "r²SCAN+rVV10 relaxation, 2 runs (6 atoms): 30 to 32 s each on 4 vCPUs (AMD EPYC).", "r²SCAN+rVV10 single points, 7 runs (12 atoms): 12 to 395 s each on 16 vCPUs (AMD EPYC, Intel Xeon).", "r²SCAN+rVV10 band edges, 4 runs (6 to 12 atoms): 5 to 13 s each on 16 vCPUs (AMD EPYC, Intel Xeon).", "r²SCAN spin–orbit band edges, 2 runs (6 to 12 atoms): 35 to 76 s each on 16 vCPUs (Intel Xeon).", "HSE06 band edges, 2 runs (6 to 12 atoms): 36 to 81 s each on 16 vCPUs (Intel Xeon)."]}